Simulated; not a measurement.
{"formula": "TiCrGeC", "space_group": "P-3m1", "property": "optical response and colour of a metal", "method": {"name": "r²SCAN", "program": "dft", "known_error": "In our tests on 21 metals, its reflectance near 633 nm missed the measured one by 4 percentage points in the median, but by 19 to 28 in copper, TiN and AuAl₂, and in an earlier test by 38 in VN."}, "notes": ["The spectrum is that of independent particles, without local fields or spin–orbit coupling. The free electrons' damping isn't calculated, but taken as 0.1 eV. The transitions between bands are smeared by 0.1 eV, and their lifetimes, which would smooth peaks and dips, are left out.", "A reflectance is a flat surface's at normal incidence, and the colour is that of its mirror reflection in daylight. They and ε are means over polarisations. The film is free-standing and has that mean ε, and the sunlight is AM1.5G. The sphere is far smaller than the wavelength, and a value for a range is a mean over photon energy.", "These are the figures of the magnetic order that is given, and can change much with that order. The plasma energy and colour can be far off if the moments are false.", "The lowest plasmon is taken as the first energy at which ε₁ rises through zero with an ε₂ under 2, or under 5 if that zero is sharp. The strongest peak of energy loss can lie far higher. Over 8 eV ε₁ often grazes zero, so the plasmon can be many eV wide, and another zero could have counted. Its energy hasn't been tested against measurement.", "The remaining notes are on the crystal's structure and ground state.", "r²SCAN puts the magnetic metals Cr, Fe and Co too low in energy beside many of their compounds, so one that has been made can seem unstable, most of all where that element is among its competing phases.", "r²SCAN can give a metal moments that are too large, or that the real one lacks, and can choose the wrong order."], "values": {"unscreened_plasma_energy_of_free_electrons_eV": 3.33, "least_unscreened_plasma_energy_over_polarisations_eV": 2.11, "polarisation_of_plasmon_and_onset": "across c", "lowest_plasmon_eV": 20.22, "interband_onset_eV": null, "reflectance_percent": {"450 nm": 51, "550 nm": 49, "633 nm": 50, "650 nm": 51}, "permittivity_at_633_nm": {"ε1": 5.0, "ε2": 21}, "interband_ε2": {"0.5 eV": 62, "0.75 eV": 37, "1 eV": 31, "1.25 eV": 26, "1.5 eV": 23, "2 eV": 20, "3 eV": 17, "5 eV": 11}, "colour_CIELAB": {"L*": 76, "a*": 0, "b*": -2, "C*": 2}, "sunlight_absorbed_by_an_opaque_piece_percent": 46, "daylight_through_a_10_nm_film_percent": 22, "width_of_hyperbolic_range_eV": 0.0, "absorption_of_a_small_sphere_in_water_um2_per_um3": {"400 to 700 nm": 12, "700 to 1350 nm": 5.0}, "mean_interband_ε2_from_800_to_2500_nm": 34}, "structure": {"cell": {"a": 3.059, "c": 12.531}, "sites": [["Ti", "2d", "1/3", "2/3", 0.0928], ["Cr", "2d", "1/3", "2/3", 0.4197], ["Ge", "2d", "1/3", "2/3", 0.7417], ["C", "1a", 0, 0, 0], ["C", "1b", 0, 0, 0.5]], "relaxed_in": "r²SCAN", "starting_structure": "a calculated one, made by putting other elements into a structure from the Materials Project or the Crystallography Open Database and relaxing it with the learned potential PET-OMat"}, "ground_state": {"method": "r²SCAN", "program": "dft", "energy_above_hull_meV_per_atom": 28, "magnetic_order": "antiferromagnetic"}, "notes_on_the_results": {"notes": ["The free electrons' plasma energy is 3.33 eV (3.8 across c and 2.1 along c). The plasmon is given for light polarised across c, where the crystal conducts best. That polarisation's ε₁ first rises through zero at 0.83 eV, but with an ε₂ of 42 that is too damped to count as a plasmon. The lowest zero that is sharp, or has little loss, is the plasmon at 20.22 eV.", "For light polarised across c, the ε₂ of the transitions between bands is already over 1 at 0.3 eV, the lowest energy that is looked at, so no onset is given. A clear window, in which it stays under 1 just above the plasmon, is looked for only where the plasmon lies under 5 eV.", "At 633 nm, by axis, ε is 3.4 + 24i across c and 8.4 + 15i along c. Depending on the polarisation, it reflects 54% across c and 43% along c, a contrast of 11 points.", "The absorption of a small sphere of it in water has no strong, clear peak between 0.5 and 5 eV, but rises to 48 μm² per μm³ by 5 eV. The sphere's plasmon needs ε₁ near −3.5 and a small ε₂.", "From 3.82 eV to 4.45 eV, ε₁ is negative for one polarisation and positive for another, and that is the widest of several such stretches. But to count as hyperbolic it has to be larger in size than ε₂ in both, and no such range is 0.05 eV wide. Within that stretch it comes nearest at 4.38 eV, where ε is −2.4 + 15i across c and 3.3 + 20i along c."]}, "run_times": {"this_property": ["r²SCAN single point with independent-particle optics (8 atoms, 972 k-points, 98 bands, k·p interpolation between the k-points, spin-polarised): 44 s on 16 vCPUs (AMD EPYC)."]}}